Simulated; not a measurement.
{"formula": "WMoTe3Se", "space_group": "P3m1", "property": "Bader charges", "method": {"name": "r²SCAN+rVV10, with Bader's analysis of the density", "program": "our DFT code", "known_error": "In our tests on over 100 crystals, our DFT code's and VASP's mean charges of an element differed by 0.01 e in the median, and by about 0.3 e at most, in perchlorates, where our DFT code's match a calculation with all the electrons."}, "notes": ["Sites are numbered by element in the order of the structure's list, and are given only where an element's atoms differ by 0.05 e or more.", "A Bader charge is not an oxidation state: in a salt it's usually smaller, and in an alloy it also counts how the atoms share the space.", "Our own script averages the atoms' charges, and gives any maximum of the density on a bond between two like atoms of a non-metal or metalloid to those atoms.", "The values leave out spin–orbit coupling.", "The remaining notes are on the crystal's structure and ground state.", "With spin–orbit coupling a gap in r²SCAN+rVV10 is usually too narrow, so it needn't be nearer the real one than the gap without."], "caution": "The crystal's structure or ground state is in some doubt; see the notes after the results.", "values": {"mean_charges_e": {"W": 0.71, "Mo": 0.88, "Te": -0.34, "Se": -0.57}, "charges_of_unlike_sites_e": {"Mo1": 1.11, "Mo2": 0.65}, "mean_basin_volumes_Å3": {"W": 16.5, "Mo": 15.3, "Te": 29.4, "Se": 26.0}}, "structure": {"cell": {"a": 3.478, "c": 27.858}, "sites": [["W", "1a", 0, 0, 0], ["W", "1b", "1/3", "2/3", 0.2573], ["Mo", "1a", 0, 0, 0.5001], ["Mo", "1b", "1/3", "2/3", 0.7429], ["Te", "1a", 0, 0, 0.1918], ["Te", "1a", 0, 0, 0.3227], ["Te", "1a", 0, 0, 0.6777], ["Te", "1a", 0, 0, 0.8082], ["Te", "1b", "1/3", "2/3", 0.0655], ["Te", "1b", "1/3", "2/3", 0.9345], ["Se", "1b", "1/3", "2/3", 0.4425], ["Se", "1b", "1/3", "2/3", 0.5577]], "relaxed_in": "r²SCAN+rVV10", "starting_structure": "a calculated one from the Alexandria database"}, "ground_state": {"method": "r²SCAN+rVV10", "program": "our DFT code", "energy_above_hull_meV_per_atom": 51, "magnetic_order": "none"}, "notes_on_the_results": {"notes": ["The remaining notes are on the crystal's structure and ground state.", "In r²SCAN+rVV10, a gap as narrow as this crystal's is often half the real one, or less."]}, "run_times": {"this_property": ["Our DFT code, r²SCAN+rVV10 single point with Bader charges (12 atoms, 144 k-points): 57 s on 4 vCPUs (Intel Xeon)."]}}